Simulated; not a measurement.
{"formula": "Sc3AlO", "space_group": "P6_3/mmc", "property": "optical response and colour of a metal", "method": {"name": "r²SCAN", "program": "dft", "known_error": "In our tests on 21 metals, its reflectance near 633 nm missed the measured one by 4 percentage points in the median, but by 19 to 28 in copper, TiN and AuAl₂, and in an earlier test by 38 in VN."}, "notes": ["The spectrum is that of independent particles, without local fields or spin–orbit coupling. The free electrons' damping isn't calculated, but taken as 0.1 eV. The transitions between bands are smeared by 0.1 eV, and their lifetimes, which would smooth peaks and dips, are left out.", "A reflectance is a flat surface's at normal incidence, and the colour is that of its mirror reflection in daylight. They and ε are means over polarisations. The film is free-standing and has that mean ε, and the sunlight is AM1.5G. The sphere is far smaller than the wavelength, and a value for a range is a mean over photon energy.", "These are the figures of the magnetic order that is given, and can change much with that order. The plasma energy and colour can be far off if the moments are false.", "The lowest plasmon is taken as the first energy at which ε₁ rises through zero with an ε₂ under 2, or under 5 if that zero is sharp. The strongest peak of energy loss can lie far higher. Over 8 eV ε₁ often grazes zero, so the plasmon can be many eV wide, and another zero could have counted. Its energy hasn't been tested against measurement.", "The remaining notes are on the crystal's structure and ground state.", "r²SCAN can give a metal moments that are too large, or that the real one lacks, and can choose the wrong order."], "caution": "The crystal's structure or ground state is in some doubt; see the notes after the results.", "values": {"unscreened_plasma_energy_of_free_electrons_eV": 2.63, "least_unscreened_plasma_energy_over_polarisations_eV": 2.48, "polarisation_of_plasmon_and_onset": "along c", "lowest_plasmon_eV": 13.37, "interband_onset_eV": null, "reflectance_percent": {"450 nm": 42, "550 nm": 49, "633 nm": 49, "650 nm": 49}, "permittivity_at_633_nm": {"ε1": 0.94, "ε2": 17}, "interband_ε2": {"0.5 eV": 23, "0.75 eV": 24, "1 eV": 27, "1.25 eV": 27, "1.5 eV": 18, "2 eV": 16, "3 eV": 11, "5 eV": 6.5}, "colour_CIELAB": {"L*": 75, "a*": -3, "b*": 6, "C*": 7}, "sunlight_absorbed_by_an_opaque_piece_percent": 50, "daylight_through_a_10_nm_film_percent": 30, "width_of_hyperbolic_range_eV": 0.0, "absorption_of_a_small_sphere_in_water_um2_per_um3": {"400 to 700 nm": 19, "700 to 1350 nm": 6.4}, "mean_interband_ε2_from_800_to_2500_nm": 24}, "structure": {"cell": {"a": 6.181, "c": 5.161}, "sites": [["Sc", "6h", 0.8328, 0.6656, 0.25], ["Al", "2c", "1/3", "2/3", 0.25], ["O", "2a", 0, 0, 0]], "relaxed_in": "r²SCAN", "starting_structure": "a calculated one from the Alexandria database"}, "ground_state": {"method": "r²SCAN", "program": "dft", "energy_above_hull_meV_per_atom": 24, "magnetic_order": "ferromagnetic", "kind_of_order_is_decided_in_this_method": false}, "notes_on_the_results": {"notes": ["The free electrons' plasma energy is 2.63 eV (2.5 across c and 2.9 along c). The plasmon is given for light polarised along c, where the crystal conducts best. That polarisation's ε₁ first rises through zero at 0.53 eV, but with an ε₂ of 23 that is too damped to count as a plasmon. The lowest zero that is sharp, or has little loss, is the plasmon at 13.37 eV.", "Up to 8 eV, the mean ε₂ of the transitions between bands has local peaks of 26 at 1.1 eV and 7.1 at 5.2 eV. For light polarised along c, the ε₂ of the transitions between bands is already over 1 at 0.3 eV, the lowest energy that is looked at, so no onset is given. A clear window, in which it stays under 1 just above the plasmon, is looked for only where the plasmon lies under 5 eV.", "At 633 nm, by axis, ε is 2.3 + 14i across c and −1.8 + 23i along c. Depending on the polarisation, it reflects 45% across c and 57% along c, a contrast of 12 points.", "Between 0.5 and 5 eV, a small sphere of it in water absorbs with its most prominent peak at 4.56 eV, where its cross-section for each volume is 67 μm² per μm³ and ε is −1.1 + 4.7i for the polarisation that absorbs most. The sphere's plasmon needs ε₁ near −3.5 and a small ε₂.", "From 2.94 eV to 4.74 eV, ε₁ is negative for one polarisation and positive for another, and that is the widest of several such stretches. But to count as hyperbolic it has to be larger in size than ε₂ in both, and no such range is 0.05 eV wide. Within that stretch it comes nearest at 4.24 eV, where ε is −2.0 + 6.2i across c and 2.4 + 6.0i along c.", "The remaining notes are on the crystal's structure and ground state.", "The crystal lies 24 meV per atom above another structure of this formula, one from OQMD in space group Pm-3m.", "The magnetic order is undecided, since a rougher run with opposed spins, which are slight within the atomic spheres, ended near or below parallel spins and wasn't followed up."]}, "run_times": {"this_property": ["r²SCAN single point with independent-particle optics (10 atoms, 640 k-points, 126 bands, k·p interpolation between the k-points, spin-polarised): 2.0 min on 4 vCPUs (AMD EPYC)."]}}